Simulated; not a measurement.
{"subject": "A step of wet etching: the Si–O bond of Si(OH)₂F–OSi(OH)₃, attacked in water by HF₂⁻, with 3 further water molecules", "context": "The cluster is a free molecule that stands for one site of SiO₂, with no lattice to hold it. The etchant is met in buffered and dilute HF. Clusters and etchants are crossed systematically, so this needn't be a workable etch, and one step's rate isn't a film's etch rate.", "cluster_smiles": "O[Si](O)(O)[O:2][Si:1](O)(O)F", "etchant_smiles": "[F-:3].F", "numbered_atoms": "1 is the centre, 2 leaves it, and 3 or an atom like it attacks. Protons on N, O, S and halogens are free to move, so the names are of the starting forms.", "total_charge": -1, "method": {"search": "A learned potential (OrbMol-v2), with a correction for the solvent that we fitted to DFT, searched at random for the complexes, intermediates and saddles, with protons passing directly or by way of the other molecules. It kept only paths on which the named etchant breaks the named bond, though a water may bind the centre too, and which leave the cluster's other bonds whole. So an attack by another of the molecules, on another bond or on a capping group may be faster. Most of that search ran on a quicker network that we taught to copy the potential, which then refined the lowest. All structures are closed shells, so no path by way of radicals, or of the solid's own electrons and holes, was searched.", "structures_and_vibrations": "B3LYP-D4 in PySCF, in a C-PCM continuum of water with SMD's radii (but at least 2 Å for metals), then converged the lowest candidates, followed each saddle downhill to both its ends by relaxations in short steps, and gave the vibrations, by differences of its forces. Its basis is def2-SVP on H to F, and def2-TZVP on heavier atoms without the main groups' f functions, with diffuse functions on N, chalcogens and halogens. Every structure, vibration and energy here is from DFT or beyond. ", "energies": "Final energies are single points by PySCF, in the def2-TZVPD basis with density fitting, in SMD's continuum of water at 25 °C, with SMD18's radii for Br and I and at least 2 Å for each metal. Elements past Kr have def2's scalar-relativistic core potentials, and there is no other relativity, no spin–orbit coupling and no counterpoise correction. The second continuum is C-PCM, with 1.2 times the van der Waals radii (1.32 Å for H, and at least 2.4 Å for metals) and no surface tensions. The values in a vacuum are on the same structures. There most ions with two or more negative charges don't bind their last electrons, which only the basis holds in. CCSD(T) is a composite estimate of its basis limit in a vacuum, with ωB97M-V's solvation energy added: Hartree–Fock in quadruple zeta, MP2's correlation extrapolated from triple and quadruple zeta (both by PySCF), and Psi4's DLPNO-CCSD(T) less its local MP2 in triple zeta, with its normal cut-offs, but for a tight one on pairs and looser ones on triples. The bases are jun-cc-pV(n+d)Z for H, B to F and Al to Cl, cc-pwCVnZ for the d block, and aug-cc-pwCVnZ less its highest diffuse shell for the heavier p block, with core potentials from Cu on. The d block's outer cores and the heavier p block's d shells are correlated, and other cores are frozen. On 14 small reactions of ours, the local approximation was 0.014 eV (0.6% of their mean size) from canonical CCSD(T) on average, and at most 0.04 eV (3%), and bound every complex a little too weakly.", "charges_and_bond_orders": "Charges, Wiberg's bond orders (both in intrinsic atomic orbitals) and frontier levels are ωB97M-V's in SMD. Atoms are numbered by their lines in that point's own structure, and angles are in degrees.", "free_energies": "A free energy adds to each method's energy the zero-point and thermal terms of a rigid rotor and harmonic oscillator, with Grimme's free-rotor entropy for soft modes, at 1 mol/L. Each state is the lowest arrangement that was found for it, with no symmetry number or entropy of conformers, so values are for one bond. Changes of conformer and of hydrogen bonds, the moves of protons away from an intermediate's centre or within the reactants' and products' complexes, and a metal's uptake of water are all taken to be fast.", "barriers_and_rates": "The barrier is the largest rise in free energy along the path, from the separate reactants, their complex, or any intermediate that is reached before that rise's top. B3LYP-D4, with estimated thermal terms, judges which minima off the path are so reached. But where such a minimum seemed deep enough to raise the barrier, and its way in lay within about 30 kJ/mol of that top, ωB97M-V at 25 °C settles it for all methods. Every method's barrier is along the path that is lowest by ωB97M-V, which needn't be its own lowest. Rates are Eyring's, with no tunnelling or recrossing. The continuum is that of pure water at 25 °C at every temperature, which is a rough stand-in for a hot or concentrated bath, and its own entropy is counted in the energy. Bringing molecules together costs a gas's entropy here, so a barrier from the separate reactants probably grows too fast with temperature, by roughly 15 kJ/mol in 100 K, and these rates give no reliable activation energy."}, "known_errors": "These calculations missed their check against measurements, in every method. On 31 measured rates of molecules in water, ωB97M-V's barriers are 13 kJ/mol (17%) off on average, which is over a hundredfold in rate. It orders 49 of 53 clearly different pairs of molecules' rates rightly, but its differences are about as far off as the measured ones are large. Against 19 etch rates of Si, Ge and their compounds, each taken as one site's barrier, it's 27 kJ/mol (30%) off, and orders only 16 of 21 clear pairs rightly, so it doesn't predict selectivities. Its 22 activation energies are 30 kJ/mol (51%) too low on average. No molecule tested an oxidation, fluoride's attack on Si, or any bond of Si or Ge but Si–O, and nothing tested HfO₂, ZrO₂, a low-k film or any III–V compound but AlN. For Si–O bonds, ωB97M-V's barriers are 13 kJ/mol (19%) too high on average for four methylsiloxanes with H₃O⁺ and OH⁻, but 30 (30%) too low against six etch rates of silica. In our own tests, three new searches in place of the one, with an earlier and less thorough way of following them up, moved 102 barriers by 4 kJ/mol (6%) on average, 13 of them by over 10, and by at most 26. Converging and vibrating the structures again in a triple-zeta basis on every atom moved 21 smaller cases' barriers by 1.2 kJ/mol (1.4%) on average, and by at most 4. The forces leave out the grid's response. Adding it, on a finer grid, moved 34 structures' free energies by 0.3 kJ/mol on average (0.4% of a typical barrier), and by at most 3.", "separate_reactants": {"about": "The zero of every level is the cluster alone at 1 mol/L, and the etchant together with its waters at 1 mol/L, each in the continuum. The etchant's waters are arranged as in a further search, for forms with fewer hydrogen bonds, whose softer vibrations lower the free energy. ", "cluster": {"centre": "Si6", "centre's_charge": 2.04, "centre's_neighbours": [{"atoms": "Si6–O5", "group": "O(Si), which leaves", "length_ang": 1.609, "bond_order": 0.73, "charge": -1.03, "hydrogen_bonds_accepted": 0}, {"atoms": "Si6–O7", "group": "OH", "length_ang": 1.621, "bond_order": 0.78, "charge": -0.91, "hydrogen_bonds_accepted": 0, "angle_from_the_leaving_atom": 114}, {"atoms": "Si6–O8", "group": "OH", "length_ang": 1.618, "bond_order": 0.78, "charge": -0.91, "hydrogen_bonds_accepted": 0, "angle_from_the_leaving_atom": 109}, {"atoms": "Si6–F9", "group": "F", "length_ang": 1.608, "bond_order": 0.63, "charge": -0.58, "hydrogen_bonds_accepted": 0, "angle_from_the_leaving_atom": 106}], "highest_filled_eV": -11.588, "lowest_empty_eV": 0.46, "imaginary_modes_counted_as_real_per_cm": ["20i"]}, "etchant_with_its_waters": {"molecules": "HF₂⁻ + 3 H₂O", "highest_filled_eV": -11.33, "imaginary_modes_counted_as_real_per_cm": ["52i"]}}, "mechanism": "associative: the centre takes a new group, and the bond breaks afterwards", "lowest_path_found": [{"point": "the reactants' complex", "molecules": "Si₂H₅O₆F + HF₂⁻ + 3 H₂O", "free_energy_at_25_C_kJ_per_mol": {"ωB97M-V": 1.2, "PBE0-D3(BJ)": -8.8, "r²SCAN-D4": -16.3, "LC-ωPBE-D3(BJ)": 6.7, "CCSD(T)": 9.7, "ωB97M-V in C-PCM": -6.4}, "energy_without_thermal_terms_by_ωB97M-V_kJ_per_mol": -90.5, "centre": "Si6", "centre's_charge": 2.01, "centre's_neighbours": [{"atoms": "Si6–O5", "group": "O(Si), which leaves", "length_ang": 1.615, "bond_order": 0.73, "charge": -1.03, "hydrogen_bonds_accepted": 0}, {"atoms": "Si6–O7", "group": "OH", "length_ang": 1.614, "bond_order": 0.8, "charge": -0.93, "hydrogen_bonds_accepted": 0, "angle_from_the_leaving_atom": 114}, {"atoms": "Si6–O8", "group": "OH", "length_ang": 1.622, "bond_order": 0.77, "charge": -0.92, "hydrogen_bonds_accepted": 1, "angle_from_the_leaving_atom": 112}, {"atoms": "Si6–F9", "group": "F", "length_ang": 1.608, "bond_order": 0.62, "charge": -0.59, "hydrogen_bonds_accepted": 0, "angle_from_the_leaving_atom": 106}]}, {"point": "saddle 1", "what": "Between the two ends of its descents, Si6–F10 forms and H20 moves from O14 to F11.", "unstable_mode_per_cm": "195i", "that_mode_mostly_changes": ["Si6–F10"], "free_energy_at_25_C_kJ_per_mol": {"ωB97M-V": 27.9, "PBE0-D3(BJ)": 23.9, "r²SCAN-D4": 10.7, "LC-ωPBE-D3(BJ)": 32.6, "CCSD(T)": 40.5, "ωB97M-V in C-PCM": 26.7}, "energy_without_thermal_terms_by_ωB97M-V_kJ_per_mol": -61.9, "centre": "Si6", "centre's_charge": 1.97, "centre's_neighbours": [{"atoms": "Si6–O5", "group": "O(Si), which leaves", "length_ang": 1.619, "bond_order": 0.7, "charge": -1.02, "hydrogen_bonds_accepted": 0}, {"atoms": "Si6–O7", "group": "OH", "length_ang": 1.641, "bond_order": 0.75, "charge": -0.91, "hydrogen_bonds_accepted": 0, "angle_from_the_leaving_atom": 118}, {"atoms": "Si6–O8", "group": "OH", "length_ang": 1.642, "bond_order": 0.75, "charge": -0.91, "hydrogen_bonds_accepted": 0, "angle_from_the_leaving_atom": 116}, {"atoms": "Si6–F9", "group": "F", "length_ang": 1.641, "bond_order": 0.56, "charge": -0.62, "hydrogen_bonds_accepted": 0, "angle_from_the_leaving_atom": 100}, {"atoms": "Si6–F10", "group": "F", "length_ang": 2.243, "bond_order": 0.2, "charge": -0.65, "hydrogen_bonds_accepted": 2, "angle_from_the_leaving_atom": 85}], "other_changing_bonds": [{"atoms": "F11–H20", "length_ang": 1.155, "bond_order": 0.4}, {"atoms": "O14–H20", "length_ang": 1.194, "bond_order": 0.44}]}, {"point": "intermediate 1", "what": "an adduct", "molecules": "Si₂H₅O₆F₂⁻ + HF + 3 H₂O", "free_energy_at_25_C_kJ_per_mol": {"ωB97M-V": 5.7, "PBE0-D3(BJ)": 5.5, "r²SCAN-D4": -5.4, "LC-ωPBE-D3(BJ)": 12.6, "CCSD(T)": 14.6, "ωB97M-V in C-PCM": 3.0}, "energy_without_thermal_terms_by_ωB97M-V_kJ_per_mol": -88.5, "centre": "Si6", "centre's_charge": 1.95, "centre's_neighbours": [{"atoms": "Si6–O5", "group": "O(Si), which leaves", "length_ang": 1.664, "bond_order": 0.66, "charge": -1.03, "hydrogen_bonds_accepted": 0}, {"atoms": "Si6–O7", "group": "OH", "length_ang": 1.67, "bond_order": 0.72, "charge": -0.92, "hydrogen_bonds_accepted": 0, "angle_from_the_leaving_atom": 120}, {"atoms": "Si6–O8", "group": "OH", "length_ang": 1.689, "bond_order": 0.67, "charge": -0.89, "hydrogen_bonds_accepted": 1, "angle_from_the_leaving_atom": 117}, {"atoms": "Si6–F9", "group": "F", "length_ang": 1.714, "bond_order": 0.49, "charge": -0.65, "hydrogen_bonds_accepted": 0, "angle_from_the_leaving_atom": 93}, {"atoms": "Si6–F11", "group": "F", "length_ang": 1.741, "bond_order": 0.45, "charge": -0.63, "hydrogen_bonds_accepted": 1, "angle_from_the_leaving_atom": 90}]}, {"point": "saddle 2", "what": "Between the two ends of its descents, H20 moves from F11 to O5.", "unstable_mode_per_cm": "143i", "that_mode_mostly_changes": ["O5–H20", "F11–H20"], "free_energy_at_25_C_kJ_per_mol": {"ωB97M-V": 24.4, "PBE0-D3(BJ)": 26.3, "r²SCAN-D4": 12.4, "LC-ωPBE-D3(BJ)": 33.3, "CCSD(T)": 33.3, "ωB97M-V in C-PCM": 22.2}, "energy_without_thermal_terms_by_ωB97M-V_kJ_per_mol": -66.0, "note": "By ωB97M-V, with the thermal terms, it lies under a neighbouring minimum, and so is no barrier from that side.", "centre": "Si6", "centre's_charge": 1.96, "centre's_neighbours": [{"atoms": "Si6–O5", "group": "OH(Si), which leaves", "length_ang": 1.901, "bond_order": 0.4, "charge": -0.93, "hydrogen_bonds_accepted": 0}, {"atoms": "Si6–O7", "group": "OH", "length_ang": 1.66, "bond_order": 0.73, "charge": -0.92, "hydrogen_bonds_accepted": 0, "angle_from_the_leaving_atom": 89}, {"atoms": "Si6–O8", "group": "OH", "length_ang": 1.646, "bond_order": 0.75, "charge": -0.94, "hydrogen_bonds_accepted": 0, "angle_from_the_leaving_atom": 91}, {"atoms": "Si6–F9", "group": "F", "length_ang": 1.68, "bond_order": 0.52, "charge": -0.65, "hydrogen_bonds_accepted": 0, "angle_from_the_leaving_atom": 177}, {"atoms": "Si6–F10", "group": "F", "length_ang": 1.646, "bond_order": 0.56, "charge": -0.59, "hydrogen_bonds_accepted": 0, "angle_from_the_leaving_atom": 86}], "other_changing_bonds": [{"atoms": "O5–H20", "length_ang": 1.201, "bond_order": 0.42}, {"atoms": "F11–H20", "length_ang": 1.149, "bond_order": 0.4}]}, {"point": "intermediate 2", "what": "an adduct", "molecules": "Si₂H₆O₆F₂ + F⁻ + 3 H₂O", "free_energy_at_25_C_kJ_per_mol": {"ωB97M-V": 30.2, "PBE0-D3(BJ)": 28.8, "r²SCAN-D4": 16.8, "LC-ωPBE-D3(BJ)": 38.5, "CCSD(T)": 38.5, "ωB97M-V in C-PCM": 22.6}, "energy_without_thermal_terms_by_ωB97M-V_kJ_per_mol": -64.3, "centre": "Si6", "centre's_charge": 1.97, "centre's_neighbours": [{"atoms": "Si6–O5", "group": "OH(Si), which leaves", "length_ang": 1.909, "bond_order": 0.39, "charge": -0.9, "hydrogen_bonds_accepted": 0}, {"atoms": "Si6–O7", "group": "OH", "length_ang": 1.64, "bond_order": 0.77, "charge": -0.93, "hydrogen_bonds_accepted": 0, "angle_from_the_leaving_atom": 92}, {"atoms": "Si6–O8", "group": "OH", "length_ang": 1.668, "bond_order": 0.69, "charge": -0.89, "hydrogen_bonds_accepted": 1, "angle_from_the_leaving_atom": 86}, {"atoms": "Si6–F9", "group": "F", "length_ang": 1.686, "bond_order": 0.53, "charge": -0.64, "hydrogen_bonds_accepted": 0, "angle_from_the_leaving_atom": 176}, {"atoms": "Si6–F10", "group": "F", "length_ang": 1.631, "bond_order": 0.59, "charge": -0.6, "hydrogen_bonds_accepted": 0, "angle_from_the_leaving_atom": 85}]}, {"point": "saddle 3", "what": "Between the two ends of its descents, Si6–O5 breaks.", "unstable_mode_per_cm": "99i", "that_mode_mostly_changes": ["O5–Si6"], "free_energy_at_25_C_kJ_per_mol": {"ωB97M-V": 41.5, "PBE0-D3(BJ)": 40.8, "r²SCAN-D4": 29.4, "LC-ωPBE-D3(BJ)": 52.4, "CCSD(T)": 50.0, "ωB97M-V in C-PCM": 33.2}, "energy_without_thermal_terms_by_ωB97M-V_kJ_per_mol": -56.6, "centre": "Si6", "centre's_charge": 2.01, "centre's_neighbours": [{"atoms": "Si6–O5", "group": "OH(Si), which leaves", "length_ang": 2.271, "bond_order": 0.21, "charge": -0.9, "hydrogen_bonds_accepted": 0}, {"atoms": "Si6–O7", "group": "OH", "length_ang": 1.612, "bond_order": 0.81, "charge": -0.93, "hydrogen_bonds_accepted": 0, "angle_from_the_leaving_atom": 86}, {"atoms": "Si6–O8", "group": "OH", "length_ang": 1.646, "bond_order": 0.72, "charge": -0.89, "hydrogen_bonds_accepted": 1, "angle_from_the_leaving_atom": 81}, {"atoms": "Si6–F9", "group": "F", "length_ang": 1.641, "bond_order": 0.57, "charge": -0.62, "hydrogen_bonds_accepted": 0, "angle_from_the_leaving_atom": 175}, {"atoms": "Si6–F10", "group": "F", "length_ang": 1.611, "bond_order": 0.62, "charge": -0.59, "hydrogen_bonds_accepted": 0, "angle_from_the_leaving_atom": 79}]}, {"point": "the products' complex", "molecules": "SiH₂O₂F₃⁻ + SiH₄O₄ + 3 H₂O", "free_energy_at_25_C_kJ_per_mol": {"ωB97M-V": -7.2, "PBE0-D3(BJ)": -5.2, "r²SCAN-D4": -16.3, "LC-ωPBE-D3(BJ)": 5.9, "CCSD(T)": -4.1, "ωB97M-V in C-PCM": -12.3}, "energy_without_thermal_terms_by_ωB97M-V_kJ_per_mol": -107.6, "centre": "Si6", "centre's_charge": 2.0, "centre's_neighbours": [{"atoms": "Si6–O5", "group": "OH(Si), which leaves", "length_ang": 5.298, "bond_order": 0, "charge": -0.94, "hydrogen_bonds_accepted": 0}, {"atoms": "Si6–O7", "group": "OH", "length_ang": 1.679, "bond_order": 0.67, "charge": -0.88, "hydrogen_bonds_accepted": 1}, {"atoms": "Si6–O8", "group": "OH", "length_ang": 1.658, "bond_order": 0.71, "charge": -0.9, "hydrogen_bonds_accepted": 1}, {"atoms": "Si6–F9", "group": "F", "length_ang": 1.732, "bond_order": 0.47, "charge": -0.62, "hydrogen_bonds_accepted": 1}, {"atoms": "Si6–F10", "group": "F", "length_ang": 1.64, "bond_order": 0.59, "charge": -0.6, "hydrogen_bonds_accepted": 0}, {"atoms": "Si6–F11", "group": "F", "length_ang": 1.698, "bond_order": 0.51, "charge": -0.65, "hydrogen_bonds_accepted": 0}]}], "barrier": {"at_25_C_kJ_per_mol": {"ωB97M-V": 41.5, "PBE0-D3(BJ)": 49.7, "r²SCAN-D4": 45.7, "LC-ωPBE-D3(BJ)": 52.4, "CCSD(T)": 50.0, "ωB97M-V in C-PCM": 39.6}, "range_over_the_methods_kJ_per_mol": 12.8, "that_range_as_percent_of_ωB97M-V's_barrier": 31, "by_ωB97M-V_it_runs": "from the separate reactants to saddle 3", "its_parts_by_ωB97M-V_kJ_per_mol": {"energy_in_a_vacuum": -122.6, "the_continuum": 66.0, "zero_point_energy": 24.4, "thermal_enthalpy": -12.8, "minus_T_times_entropy": 86.4}, "the_same_rise_by_the_structures'_B3LYP-D4_kJ_per_mol": 43.4}, "rates": [{"celsius": 25, "barrier_by_ωB97M-V_kJ_per_mol": 41.5, "log10_of_the_rate_per_second_with_1_mol_per_L_of_etchant": {"ωB97M-V": 5.5, "PBE0-D3(BJ)": 4.1, "r²SCAN-D4": 4.8, "LC-ωPBE-D3(BJ)": 3.6, "CCSD(T)": 4.0, "ωB97M-V in C-PCM": 5.9}, "log10_of_the_dilute_rate_constant_from_the_separate_reactants_by_ωB97M-V_L_per_mol_s": 5.5}, {"celsius": 80, "barrier_by_ωB97M-V_kJ_per_mol": 56.3, "log10_of_the_rate_per_second_with_1_mol_per_L_of_etchant": {"ωB97M-V": 4.5, "PBE0-D3(BJ)": 4.6, "r²SCAN-D4": 6.0, "LC-ωPBE-D3(BJ)": 2.9, "CCSD(T)": 3.3, "ωB97M-V in C-PCM": 5.8}}], "net_reaction": {"about": "That bond's reaction with the neutral reagent, between separate molecules in the continuum with no explicit water, each at 1 mol/L but for water, which is pure. Against eight measured equilibria, ωB97M-V's net reactions are 28 kJ/mol (109%) too favourable for the four in which HF replaces a borate's OH, and 6 (47%) off on average for the rest. Against the NBS tables (Wagman et al., J. Phys. Chem. Ref. Data 11, Suppl. 2, 1982), ωB97M-V in SMD hydrates a lone HF 14 kJ/mol (43%) too weakly, and a water 4 kJ/mol (16%) too strongly, which by itself makes the side with HF too high.", "smiles": "F + O[Si](O)(O)O[Si](O)(O)F >> O[Si](O)(F)F + O[Si](O)(O)O", "free_energy_at_25_C_kJ_per_mol": {"ωB97M-V": -26.9, "PBE0-D3(BJ)": -25.4, "r²SCAN-D4": -29.9, "LC-ωPBE-D3(BJ)": -23.7, "CCSD(T)": -26.3, "ωB97M-V in C-PCM": -23.3}, "energy_without_thermal_terms_by_ωB97M-V_kJ_per_mol": -18.4}, "starts_in_the_search": 9669, "series": ["Si–OSi(OH)₃, with OH or F on the centre, in which what changes is the number of F groups on the centre", "M(OH)₂F–OM(OH)₃, in which what changes is the element M", "Si(OH)₂F–OSi(OH)₃ with each etchant"], "structures_ang": {"the separate cluster": ["O -1.373 -2.008 1.056", "Si -1.193 -0.834 -0.059", "O -0.459 -1.336 -1.431", "O -2.723 -0.322 -0.278", "O -0.245 0.373 0.488", "Si 1.176 1.127 0.499", "O 1.483 1.993 -0.837", "O 2.341 0.025 0.709", "F 1.125 2.130 1.755", "H -0.593 -2.498 1.358", "H -0.848 -2.066 -1.935", "H -2.898 0.391 -0.910", "H 0.929 2.752 -1.075", "H 3.277 0.275 0.660"], "the reactants' complex": ["O 0.323 2.903 2.072", "Si -0.023 1.846 0.881", "O -0.604 2.646 -0.411", "O -1.112 0.813 1.524", "O 1.337 1.040 0.459", "Si 2.104 -0.284 -0.056", "O 2.251 -0.371 -1.662", "O 1.432 -1.634 0.542", "F 3.616 -0.156 0.478", "F 0.003 -0.556 -3.000", "F -1.466 1.086 -2.387", "O -2.513 -0.486 -0.298", "O -0.755 -2.467 -1.116", "O 0.021 -1.391 2.762", "H 1.100 3.475 1.988", "H -0.899 2.120 -1.194", "H -1.693 0.308 0.873", "H 1.428 -0.432 -2.214", "H 0.964 -1.592 1.429", "H -0.737 0.287 -2.704", "H -2.390 0.094 -1.075", "H -1.950 -1.271 -0.514", "H -0.517 -1.939 -1.905", "H 0.003 -2.325 -0.512", "H -0.449 -0.571 2.486", "H 0.526 -1.144 3.553"], "saddle 1": ["O -0.824 1.028 -1.560", "Si 0.792 0.804 -1.454", "O 1.465 1.991 -2.365", "O 1.240 -0.619 -2.102", "O 1.265 0.934 0.087", "Si 1.639 0.633 1.634", "O 1.952 -0.922 2.056", "O 1.067 1.703 2.740", "F 3.196 1.151 1.654", "F -0.472 -0.107 1.802", "F 0.900 -2.792 -0.683", "O -2.476 -1.169 -1.671", "O -2.045 1.664 0.696", "O -1.082 -2.133 0.388", "H -1.297 1.371 -0.746", "H 2.422 1.966 -2.511", "H 1.133 -1.455 -1.577", "H 1.159 -1.465 2.181", "H 0.132 1.570 2.957", "H -0.069 -2.489 -0.135", "H -2.343 -1.710 -2.464", "H -1.899 -0.379 -1.795", "H -1.827 2.539 1.053", "H -1.494 1.022 1.217", "H -1.669 -1.811 -0.357", "H -0.868 -1.325 0.953"], "intermediate 1": ["O -1.884 -1.335 -2.618", "Si -1.536 -0.786 -1.109", "O -2.083 0.743 -0.910", "O -2.297 -1.787 -0.061", "O 0.070 -0.875 -0.911", "Si 1.486 -0.176 -1.437", "O 2.393 -0.917 -2.627", "O 1.970 1.242 -0.657", "F 0.675 0.795 -2.593", "F -2.493 -0.672 2.366", "F 2.377 -1.113 -0.271", "O -0.288 2.289 0.434", "O 1.492 -1.175 2.280", "O -0.499 0.586 2.543", "H -2.804 -1.555 -2.825", "H -1.487 1.388 -0.456", "H -2.425 -1.440 0.852", "H 2.174 -0.605 -3.517", "H 2.557 1.087 0.098", "H 0.587 2.077 0.022", "H -0.334 3.254 0.518", "H -0.431 1.250 1.808", "H 1.841 -1.179 1.360", "H 2.256 -0.964 2.839", "H 0.271 -0.041 2.431", "H -1.587 -0.088 2.442"], "saddle 2": ["O 2.274 -0.363 -0.279", "Si 1.316 -0.014 0.985", "O 1.866 -0.859 2.276", "O 1.406 1.582 1.316", "O -0.248 -0.417 0.619", "Si -1.818 -0.243 1.676", "O -2.258 -1.775 1.212", "O -2.241 1.131 0.875", "F -3.162 -0.145 2.680", "F -0.807 -0.077 2.965", "F -0.746 -1.016 -1.598", "O 0.162 1.245 -2.782", "O 1.579 -2.371 -1.941", "O -0.343 2.610 -0.498", "H 2.106 -1.165 -0.839", "H 1.317 -0.822 3.075", "H 0.855 2.138 0.711", "H -1.631 -2.243 0.644", "H -1.567 1.577 0.313", "H -0.499 -0.714 -0.517", "H 1.117 1.130 -2.904", "H -0.156 0.375 -2.449", "H 1.541 -3.258 -1.550", "H 0.651 -2.051 -1.945", "H -0.136 2.210 -1.384", "H -0.580 3.535 -0.662"], "intermediate 2": ["O 1.650 -0.241 2.447", "Si 1.377 -0.538 0.869", "O 2.062 0.586 -0.088", "O 1.981 -1.996 0.482", "O -0.283 -0.508 0.635", "Si -1.760 0.019 1.723", "O -1.586 1.588 1.278", "O -0.931 -0.666 2.998", "F -3.105 0.365 2.678", "F -2.646 -0.962 0.767", "F -0.749 -1.045 -1.635", "O -0.766 1.309 -2.824", "O 0.224 2.457 -0.605", "O 1.359 -2.597 -2.077", "H 0.846 -0.403 2.991", "H 1.506 1.386 -0.282", "H 1.866 -2.283 -0.464", "H -0.906 1.847 0.614", "H -1.385 -0.591 3.851", "H -0.559 -0.757 -0.406", "H -0.764 0.391 -2.448", "H -0.141 1.283 -3.564", "H -0.132 2.151 -1.484", "H 0.350 3.415 -0.672", "H 1.945 -2.176 -2.725", "H 0.545 -2.034 -2.058"], "saddle 3": ["O 1.640 -0.401 2.447", "Si 1.425 -0.591 0.838", "O 2.138 0.607 -0.014", "O 2.103 -2.005 0.392", "O -0.208 -0.570 0.580", "Si -1.938 0.159 1.857", "O -1.613 1.625 1.271", "O -1.016 -0.533 3.033", "F -3.243 0.561 2.768", "F -2.698 -0.876 0.885", "F -0.764 -1.143 -1.771", "O -0.741 1.229 -2.800", "O 0.190 2.378 -0.574", "O 1.418 -2.507 -2.175", "H 0.795 -0.465 2.943", "H 1.549 1.377 -0.218", "H 1.974 -2.252 -0.563", "H -0.912 1.819 0.595", "H -1.381 -0.486 3.931", "H -0.505 -0.802 -0.376", "H -0.751 0.288 -2.462", "H -0.108 1.232 -3.533", "H -0.145 2.044 -1.455", "H 0.260 3.342 -0.651", "H 1.964 -2.036 -2.823", "H 0.565 -1.993 -2.126"], "the products' complex": ["O 1.307 0.206 -1.845", "Si 0.945 1.763 -1.459", "O 1.403 2.071 0.076", "O 1.702 2.815 -2.465", "O -0.622 2.077 -1.761", "Si 1.254 -1.472 1.696", "O 1.717 0.128 1.910", "O -0.225 -1.859 1.054", "F 2.000 -1.409 0.135", "F 2.304 -2.672 2.082", "F 0.612 -1.546 3.267", "O -2.282 -0.196 1.756", "O -0.858 -1.630 -1.618", "O -2.566 0.438 -0.855", "H 1.685 -0.368 -1.140", "H 1.517 1.341 0.737", "H 2.667 2.873 -2.410", "H 1.461 0.496 2.769", "H -1.568 -0.863 1.600", "H -0.335 -1.847 0.071", "H -3.014 -0.692 2.151", "H -0.131 -1.051 -1.922", "H -1.589 -0.996 -1.446", "H -2.573 0.261 0.123", "H -3.479 0.643 -1.106", "H -1.333 1.489 -1.398"]}, "run_times": ["search by a learned potential (OrbMol-v2) plus a model of solvation (26 atoms): 531 s on 32 vCPUs (Intel Xeon).", "convergence of saddles, with the descents to their ends, by B3LYP-D4 in C-PCM water, in PySCF, 4 runs (26 atoms): 754 to 2,492 s each on 8 vCPUs (AMD EPYC).", "relaxation of the lowest candidates by B3LYP-D4 in C-PCM water, in PySCF, 7 runs (14 to 26 atoms): 81 to 616 s each on 8 vCPUs (AMD EPYC).", "vibrations by B3LYP-D4 in C-PCM water, in PySCF, 8 runs (26 atoms): 515 to 787 s each on 32 vCPUs (AMD EPYC, Intel Xeon).", "def2-TZVPD single points in PySCF, in four functionals in SMD water, and in ωB97M-V also in C-PCM and a vacuum, 9 runs (26 atoms): 449 to 806 s each on 8 vCPUs (AMD EPYC, Intel Xeon).", "search by a learned potential (OrbMol-v2) plus a model of solvation, 2 runs (12 to 14 atoms): 110 to 333 s each on 16 vCPUs (AMD EPYC, Intel Xeon).", "vibrations by B3LYP-D4 in C-PCM water, in PySCF (14 atoms): 184 s on 16 vCPUs (AMD EPYC).", "relaxation of the lowest candidates by B3LYP-D4 in C-PCM water, in PySCF, 4 runs (2 to 12 atoms): 12 to 105 s each on 4 vCPUs (AMD EPYC).", "vibrations by B3LYP-D4 in C-PCM water, in PySCF, 4 runs (2 to 12 atoms): 7 to 189 s each on 4 vCPUs (AMD EPYC).", "search by a learned potential (OrbMol-v2) plus a model of solvation, 3 runs (2 to 9 atoms): 11 to 208 s each on 4 vCPUs (AMD EPYC).", "def2-TZVPD single points in PySCF, in four functionals in SMD water, and in ωB97M-V also in C-PCM and a vacuum, 5 runs (2 to 14 atoms): 11 to 247 s each on 4 vCPUs (AMD EPYC, Intel Xeon)."]}